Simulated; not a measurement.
{"formula": "TiCrRh6", "space_group": "P4/mmm", "property": "magnetic ground state among collinear orders", "method": {"name": "r²SCAN", "program": "dft", "known_error": "On metals of V to Ni other than oxides and halides in our tests, it told rightly whether a magnet has a net moment or is an antiferromagnet in 82 of 96, made strong magnets' net moments 14% too large on average, and gave moments to 13 of 22 that have no magnetic order. Its competing phases and elements may have used any of our builds. Put on one zero, their energies agreed within 0.13 meV per atom in nine of ten, but about one magnetic run in fifty ended in another state."}, "notes": ["The moments are spins alone, and a site's is that within a sphere whose radius is about 0.4 of its atom's shortest bond.", "r²SCAN puts the magnetic metals Cr, Fe and Co too low in energy beside many of their compounds, so one that has been made can seem unstable, most of all where that element is among its competing phases.", "Plain r²SCAN's moments in the antiferromagnetic metals that we tested were about right where the measured ones are large, but 1 to 2 μB too high where those are about 2 μB or less. Plain r²SCAN also gives moments, small or large, to many metals that have no magnetic order."], "caution": "Some of these results are doubtful; see the notes after them.", "values": {"magnetic_order": "antiferromagnetic", "kind_of_order_is_decided_in_this_method": true, "net_moment_μB_per_formula_unit": 0.0, "site_moments_μB": {"Ti": [0.21, -0.21], "Cr": [2.72, -2.72]}, "list_of_orders": [{"order": "the ground state's order (spins opposed in all of the Cr–Cr pairs at 3.81 Å and none at 5.38 Å)", "energy_meV_per_magnetic_atom": -72}, {"order": "spins opposed in none of the Cr–Cr pairs at 3.81 Å and all at 5.38 Å", "energy_meV_per_magnetic_atom": -47}, {"order": "spins opposed in none of the Cr–Cr pairs at 3.81 Å and half at 5.38 Å", "energy_meV_per_magnetic_atom": -5.4}, {"order": "parallel spins", "energy_meV_per_magnetic_atom": 0}]}, "structure": {"cell": {"a": 5.376, "c": 3.807}, "sites": [["Ti", "1a", 0, 0, 0], ["Cr", "1c", 0.5, 0.5, 0], ["Rh", "2f", 0, 0.5, 0], ["Rh", "4k", 0.2527, 0.2527, 0.5]], "relaxed_in": "r²SCAN", "starting_structure": "a calculated one from the Alexandria database"}, "ground_state": {"method": "r²SCAN", "program": "dft", "energy_above_hull_meV_per_atom": 17}, "notes_on_the_results": {"notes": ["By their coarse meshes of k-points, the list's energies can be several meV off.", "Spins are opposed in all of the Cr–Cr pairs at 3.81 Å and in none at 5.38 Å. The spins form alternating (001) layers, 3.8 Å apart.", "This is the lowest state found from seven collinear starts. The list's distances and energies, per Cr, are from rougher runs with fewer k-points, on the structure relaxed from parallel spins. With the full k-points, and relaxed only where that promised a gain, this state lies 66 meV per Cr below parallel spins. Relaxing this order promised next to no gain, so its structure is the one to which the parallel start relaxed. The list leaves out further states, from +2.5 up."]}}